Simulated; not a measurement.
{"formula": "La5Ni2Te", "space_group": "I4/mcm", "property": "electric field gradients and quadrupole couplings", "method": {"name": "r²SCAN", "program": "dft", "known_error": "In our tests on 74 crystals, 83 quadrupole couplings of various elements lay typically 10% from the measured ones, and within 25% four times in five, though small ones can be far off."}, "notes": ["The gradients are for atoms at rest. Vzz is the tensor's principal value of largest size. A coupling is the size of eQVzz/h, for the isotope's tabulated quadrupole moment Q (Stone, IAEA, INDC(NDS)-0833, 2021). A site's number counts its element's sites in the structure's order.", "Spin–orbit coupling is left out, which can move the gradients at and beside Te. In our tests it moved some heavy elements' by next to nothing, and Bi's in Bi₂Se₃ by over half."], "caution": "Some of these results are doubtful; see the notes after them.", "structure": {"cell": {"a": 8.121, "c": 13.766}, "sites": [["La", "4c", 0, 0, 0], ["La", "16l", 0.147, 0.647, 0.1343], ["Ni", "8h", 0.3365, 0.8365, 0], ["Te", "4a", 0, 0, 0.25]], "relaxed_in": "r²SCAN", "starting_structure": "a calculated one from the Alexandria database"}, "values": {"sites": {"La1": {"Vzz_1e21_V_per_m2": 3.25, "asymmetry": 0.0, "Vzz_axis": "along c", "isotope": "139La", "quadrupole_coupling_size_MHz": 16.2, "highest_NQR_line_MHz": 3.47}, "La2": {"Vzz_1e21_V_per_m2": 5.62, "asymmetry": 0.43, "Vzz_axis": "towards a neighbouring Ni", "isotope": "139La", "quadrupole_coupling_size_MHz": 28.0, "highest_NQR_line_MHz": 5.89}, "Ni": {"Vzz_1e21_V_per_m2": null}, "Te": {"Vzz_1e21_V_per_m2": 1.94, "asymmetry": 0.0}}}, "ground_state": {"method": "r²SCAN", "program": "dft", "energy_above_hull_meV_per_atom": 57, "magnetic_order": "none", "kind_of_order_is_decided_in_this_method": false}, "notes_on_the_results": {"notes": ["In 10²¹ V/m², Vzz comes out as +0.44 (asymmetry 0.98) at Ni. That isn't given as a value, since it changes much with the k-points.", "At La1, a coarser mesh of k-points changes the gradient by 7%.", "At Te, a coarser mesh of k-points may change the gradient by up to a quarter, or by 0.04 × 10²¹ V/m² where it is small.", "Where the asymmetry is near 1, Vzz's sign and axis say little.", "The remaining notes are on the crystal's structure and ground state.", "The magnetic order is undecided, since the lowest states are too close to rank with confidence."]}, "run_times": {"this_property": ["r²SCAN single point with electric field gradients (16 atoms, 432 k-points): 18 s on 16 vCPUs (AMD EPYC).", "r²SCAN single point with electric field gradients (16 atoms, 200 k-points): 55 s on 4 vCPUs (Intel Xeon).", "Together these used 8.5 vCPU-minutes."]}}